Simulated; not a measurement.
{"formula": "RbLiInI3", "space_group": "P2_1/m", "property": "Bader charges", "method": {"name": "r²SCAN+rVV10, with Bader's analysis of the density", "program": "our DFT code", "known_error": "In our tests on over 100 crystals, our DFT code's and VASP's mean charges of an element differed by 0.01 e in the median, and by about 0.3 e at most, in perchlorates, where our DFT code's match a calculation with all the electrons."}, "notes": ["Sites are numbered by element in the order of the structure's list, and are given only where an element's atoms differ by 0.05 e or more.", "A Bader charge is not an oxidation state: in a salt it's usually smaller, and in an alloy it also counts how the atoms share the space.", "Our own script averages the atoms' charges, and gives any maximum of the density on a bond between two like atoms of a non-metal or metalloid to those atoms.", "The values leave out spin–orbit coupling.", "The remaining notes are on the crystal's structure and ground state.", "The gap of a halide in r²SCAN+rVV10 is typically 25 to 35% too narrow, by our tests."], "values": {"mean_charges_e": {"Rb": 0.83, "Li": 0.89, "In": 0.63, "I": -0.78}, "charges_of_unlike_sites_e": {"I1": -0.79, "I2": -0.68, "I3": -0.88}, "mean_basin_volumes_Å3": {"Rb": 29.6, "Li": 4.1, "In": 34.2, "I": 55.5}}, "structure": {"cell": {"a": 10.502, "b": 4.69, "c": 10.596, "beta": 96.12}, "sites": [["Rb", "2e", 0.1486, 0.25, 0.1979], ["Li", "2e", 0.0928, 0.25, 0.5945], ["In", "2e", 0.6297, 0.25, 0.1739], ["I", "2e", 0.1226, 0.25, 0.8512], ["I", "2e", 0.6072, 0.25, 0.8717], ["I", "2e", 0.8286, 0.25, 0.518]], "relaxed_in": "r²SCAN+rVV10", "starting_structure": "a calculated one from the Alexandria database"}, "ground_state": {"method": "r²SCAN+rVV10", "program": "our DFT code", "energy_above_hull_meV_per_atom": 50, "magnetic_order": "none"}, "notes_on_the_results": {"notes": ["The basins leave out 10% of the cell, where the density is under 0.001 electrons per bohr³."]}, "run_times": {"this_property": ["Our DFT code, r²SCAN+rVV10 single point with Bader charges (12 atoms, 72 k-points): 27 s on 16 vCPUs (Intel Xeon)."]}}